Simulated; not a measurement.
{"material": "amorphous Al₆₅Si₂₂B₁₃ oxynitride with 5% N", "family": "silicate glasses and oxynitrides", "design": {"base": "Al", "second": "B", "second_percent": 13, "third": "Si", "third_percent": 22, "fourth": null, "fourth_percent": 0, "nitrogen": 5}, "nominal_atomic_percent": {"Al": 25.28, "B": 5.06, "N": 3.06, "O": 58.05, "Si": 8.56}, "method": "One cell of this glass, which learned potentials quenched from the melt and DFT then relaxed. One cell's values scatter about the glass's. Springs kept the hot anions from pairing. So fast a quench leaves more disorder than a real glass has, and the composition may really crystallise or unmix. VASP then calculated the cells in r²SCAN+rVV10 at one k-point, without spin. A cell counts as relaxed if no force is over 0.15 eV/Å. A learned potential proposes how the ions follow a strain or a field, and directions in which it slides are pinned. That can leave one cell's modulus a fifth too high. The moduli are Voigt's averages, an upper bound. Neighbours are counted within 1.32 times the cation's usual distance to its three nearest anions, and their means are over the cations. The mean bond length averages each kind of bond's median. The formation energy is from the elements' crystals and molecules, whose runs had their own cutoff and k-meshes, with no correction. The electrons' responses are plain r²SCAN's. The spectrum is of independent electrons on a finer mesh, with the empty bands raised by HSE06's shift. Tauc's line is fitted where α is 30,000 to 200,000 per cm, and no gap is given where it ends well below the cells' lowest transitions. The index is at 633 nm, from ε∞ in a finite field, with that spectrum's dispersion.", "check_against_measurements": {"summary": "Against measurements on dense films and bulk glasses of oxides and oxynitrides, this method's mean error, and its root-mean-square error in a change, were: density 1% low and 5% (45 cases); Young's modulus 18% low and 21% (29 cases); index 1% high and 3% (34 cases); dielectric constant κ 3% low and 37% (76 cases); Tauc gap 13% low and 23% (31 cases, and 1 with no value). Over amorphous materials of all sorts, they were 1% high and 2% for 50 bond lengths, and 1% high and 13% for 53 coordination numbers. No formation energy or thermal conductivity was compared.", "properties": {"density": {"bar": "met", "least_change_taken_as_resolved": "12%"}, "Young's modulus": {"bar": "missed, with an error in a change of 21% (23% among films), against a bar of 11% and 64% for predicting no change", "least_change_taken_as_resolved": "26%"}, "refractive index": {"bar": "missed, with an error in a change of 4.1% among films, against a bar of 3.5% and 19% for predicting no change", "least_change_taken_as_resolved": "7%"}, "dielectric constant κ": {"bar": "missed, with an error in a change of 37% (45% among films), against a bar of 15% and 90% for predicting no change", "least_change_taken_as_resolved": "45%"}, "Tauc gap": {"bar": "missed, with an error in a change of 23%, against a bar of 9% and 39% for predicting no change", "least_change_taken_as_resolved": "26%"}, "mean bond length": {"bar": "missed, with an error in a change of 2.7% among films, against a bar of 2% and 22% for predicting no change", "least_change_taken_as_resolved": "4%"}, "mean coordination number": {"bar": "missed, with an error in a change of 13% (15% among films), against a bar of 10% and 69% for predicting no change", "least_change_taken_as_resolved": "17%"}}}, "atoms_in_the_cell": {"Al": 26, "B": 5, "N": 3, "O": 60, "Si": 9}, "density_g_per_cm3": 2.879, "youngs_modulus_gpa": 133.813, "mean_coordination": 4.25, "mean_bond_length_angstrom": 1.744, "formation_energy_ev_per_atom": -2.969, "static_dielectric_constant": 6.649, "refractive_index": 1.636, "tauc_gap_ev": 6.04, "bulk_modulus_gpa": 98.017, "shear_modulus_gpa": 52.58, "electronic_dielectric_constant": 2.639, "hse06_gap_between_levels_at_gamma_ev": 5.266, "failures": [], "structure_from_the_learned_potential": {"cubic_cell_side_angstrom": 10.518, "positions_angstrom": {"Al": [[4.585, 3.331, 7.823], [0.81, 6.909, 7.682], [7.538, 0.344, 3.401], [7.041, 4.631, 4.035], [1.106, 5.339, 0.309], [8.259, 5.489, 1.258], [8.725, 0.854, 10.141], [4.002, 4.38, 0.263], [9.702, 6.122, 4.493], [2.762, 5.667, 2.488], [6.736, 3.328, 9.786], [6.098, 0.293, 0.455], [3.846, 9.237, 10.194], [9.599, 4.078, 9.766], [3.027, 9.117, 6.92], [2.296, 0.373, 4.463], [8.866, 5.105, 6.835], [1.904, 2.804, 9.584], [3.804, 6.798, 8.13], [4.055, 2.961, 3.864], [0.19, 8.949, 5.51], [9.875, 2.139, 7.93], [6.075, 0.534, 8.337], [5.002, 0.878, 5.749], [6.148, 2.917, 2.125], [6.31, 9.199, 5.867]], "B": [[6.41, 5.575, 7.989], [2.491, 4.747, 6.755], [1.633, 0.709, 7.893], [6.168, 7.188, 4.674], [4.313, 6.676, 0.556]], "N": [[9.837, 8.193, 1.149], [6.932, 1.515, 9.707], [2.156, 1.446, 0.282]], "O": [[6.044, 4.187, 8.351], [1.433, 4.285, 6.043], [5.963, 5.941, 4.287], [10.142, 6.285, 6.457], [7.669, 5.874, 7.752], [2.814, 9.252, 4.857], [7.082, 9.846, 7.435], [7.65, 9.793, 0.293], [8.864, 8.446, 9.003], [9.666, 1.848, 6.231], [1.225, 10.367, 8.864], [2.395, 4.382, 1.098], [5.206, 10.098, 9.466], [6.688, 1.185, 2.026], [2.378, 0.305, 6.865], [0.779, 7.027, 9.562], [5.788, 3.268, 3.936], [0.446, 5.142, 3.767], [8.151, 9.253, 3.055], [5.547, 3.554, 0.553], [3.708, 4.166, 6.607], [4.76, 9.852, 6.563], [9.671, 2.334, 9.792], [2.892, 6.812, 3.782], [8.676, 6.514, 2.942], [9.96, 5.115, 0.759], [6.414, 0.22, 4.837], [5.442, 6.448, 7.826], [5.182, 8.186, 4.38], [7.429, 4.247, 2.352], [3.934, 6.004, 9.887], [7.938, 4.427, 10.274], [1.843, 9.215, 0.406], [1.65, 6.737, 1.366], [8.459, 4.863, 5.106], [3.311, 8.45, 8.627], [8.889, 1.36, 3.766], [9.156, 0.452, 8.4], [4.334, 0.043, 1.063], [7.605, 7.012, 0.491], [0.92, 4.248, 9.473], [10.129, 0.198, 0.502], [9.274, 9.199, 6.399], [5.308, 1.798, 7.247], [9.375, 3.861, 7.919], [2.291, 5.809, 7.638], [3.665, 1.556, 4.853], [0.798, 2.476, 4.248], [3.585, 3.329, 9.283], [3.655, 7.465, 6.318], [1.243, 2.041, 8.057], [0.536, 0.067, 4.813], [1.264, 8.364, 6.796], [10.247, 7.911, 4.107], [4.367, 5.756, 1.604], [2.326, 0.513, 2.757], [4.465, 7.969, 0.674], [2.793, 4.17, 3.756], [7.152, 7.72, 5.433], [4.139, 2.354, 2.209]], "Si": [[8.667, 9.545, 7.801], [9.204, 8.085, 2.773], [1.3, 4.0, 4.458], [3.61, 7.822, 4.732], [1.092, 0.168, 10.486], [10.105, 1.467, 4.773], [8.411, 8.33, 0.081], [0.853, 7.874, 0.496], [3.217, 1.123, 1.592]]}}, "structure_relaxed_by_dft": {"cubic_cell_side_angstrom": 10.505, "positions_angstrom": {"Al": [[4.583, 3.333, 7.801], [0.813, 6.902, 7.678], [7.518, 0.339, 3.388], [7.037, 4.611, 4.035], [1.098, 5.337, 0.312], [8.241, 5.477, 1.263], [8.712, 0.852, 10.135], [3.998, 4.382, 0.253], [9.686, 6.117, 4.492], [2.76, 5.653, 2.483], [6.729, 3.326, 9.767], [6.087, 0.297, 0.446], [3.84, 9.232, 10.181], [9.582, 4.075, 9.762], [3.029, 9.103, 6.911], [2.29, 0.372, 4.464], [8.865, 5.098, 6.831], [1.9, 2.812, 9.567], [3.806, 6.793, 8.121], [4.048, 2.962, 3.877], [0.197, 8.932, 5.503], [9.854, 2.13, 7.926], [6.072, 0.541, 8.322], [4.994, 0.877, 5.737], [6.12, 2.909, 2.121], [6.302, 9.188, 5.854]], "B": [[6.415, 5.579, 7.978], [2.493, 4.748, 6.742], [1.626, 0.707, 7.879], [6.17, 7.171, 4.667], [4.325, 6.679, 0.563]], "N": [[9.819, 8.177, 1.15], [6.928, 1.516, 9.689], [2.158, 1.45, 0.276]], "O": [[6.047, 4.179, 8.323], [1.433, 4.274, 6.034], [5.958, 5.918, 4.293], [10.136, 6.279, 6.447], [7.681, 5.878, 7.758], [2.808, 9.238, 4.846], [7.072, 9.834, 7.424], [7.634, 9.78, 0.281], [8.85, 8.425, 8.99], [9.638, 1.842, 6.227], [1.226, 10.349, 8.855], [2.393, 4.379, 1.09], [5.191, 10.094, 9.443], [6.676, 1.183, 2.018], [2.373, 0.302, 6.847], [0.781, 7.018, 9.554], [5.782, 3.256, 3.949], [0.437, 5.136, 3.757], [8.126, 9.235, 3.05], [5.534, 3.549, 0.542], [3.716, 4.173, 6.581], [4.752, 9.836, 6.55], [9.666, 2.33, 9.794], [2.89, 6.795, 3.773], [8.659, 6.498, 2.945], [9.942, 5.107, 0.767], [6.402, 0.22, 4.823], [5.443, 6.449, 7.818], [5.184, 8.178, 4.371], [7.41, 4.232, 2.349], [3.941, 6.006, 9.874], [7.922, 4.427, 10.263], [1.852, 9.206, 0.414], [1.648, 6.73, 1.37], [8.451, 4.849, 5.107], [3.307, 8.438, 8.619], [8.873, 1.35, 3.756], [9.15, 0.446, 8.396], [4.333, 0.055, 1.059], [7.582, 6.999, 0.507], [0.912, 4.25, 9.46], [10.112, 0.185, 0.504], [9.269, 9.184, 6.39], [5.296, 1.796, 7.236], [9.355, 3.851, 7.917], [2.291, 5.806, 7.632], [3.651, 1.554, 4.852], [0.789, 2.47, 4.243], [3.576, 3.344, 9.256], [3.655, 7.448, 6.307], [1.235, 2.039, 8.049], [0.533, 0.063, 4.812], [1.27, 8.355, 6.79], [10.235, 7.9, 4.103], [4.368, 5.744, 1.605], [2.324, 0.522, 2.759], [4.472, 7.974, 0.681], [2.785, 4.164, 3.742], [7.154, 7.708, 5.431], [4.141, 2.368, 2.215]], "Si": [[8.655, 9.528, 7.79], [9.185, 8.071, 2.771], [1.292, 3.994, 4.447], [3.609, 7.809, 4.72], [1.091, 0.171, 10.478], [10.087, 1.457, 4.768], [8.392, 8.313, 0.083], [0.852, 7.869, 0.502], [3.215, 1.133, 1.592]]}}, "run_times": ["melt and quench on the learned potential PET-MAD-S 1.6 (with VASP's single points, to correct its pressure), 6 runs (100 to 103 atoms): 5,760 to 5,986 s each on 4 vCPUs (AMD EPYC).", "r²SCAN+rVV10 relaxation in VASP, 6 runs (100 to 103 atoms): 200 to 579 s each on 16 vCPUs (AMD EPYC, Intel Xeon).", "r²SCAN response to a field in VASP, 4 runs (100 to 103 atoms): 653 to 1,139 s each on 16 vCPUs (AMD EPYC).", "r²SCAN+rVV10 force constants in VASP, 4 runs (100 to 103 atoms): 442 to 637 s each on 16 vCPUs (AMD EPYC).", "r²SCAN+rVV10 elastic constants in VASP, 6 runs (100 to 103 atoms): 553 to 1,034 s each on 16 vCPUs (AMD EPYC, Intel Xeon).", "HSE06 levels in VASP, 4 runs (100 to 103 atoms): 112 to 121 s each on 16 vCPUs (AMD EPYC, Intel Xeon).", "r²SCAN optical spectrum in VASP, 4 runs (100 to 103 atoms): 428 to 472 s each on 16 vCPUs (AMD EPYC, Intel Xeon)."]}